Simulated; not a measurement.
{"formula": "RbBiGeS4", "space_group": "P2_1/c", "property": "orbital make-up of the electronic states", "method": {"name": "r²SCAN+rVV10, with Löwdin's projections of the states", "program": "our DFT code", "known_error": "In our tests on 61 crystals, our DFT code and VASP agreed within 0.05 eV on a centre and 1 point on a share nine times in ten, but another choice of orbitals often changes a share by 10 to 60% of itself, and typically moves a centre by 0.1 eV, or by 0.3 for an early metal's d and 0.7 for a metal's p."}, "notes": ["Our DFT code projects the states on free atoms' orbitals, made orthogonal by Löwdin's method, and our own script averages over energy, so counts and shares are approximate.", "A shell's centre is the mean energy of the middle 80% of its filled states, over all its element's atoms, and its marks are the means around their 10% and 90% points. Its count includes its share of the bonds, so a formally empty shell has one too.", "Energies are from the valence-band top, and states are counted down to −17 eV. A shell may have gaps between its marks, so its centre is a mean and needn't be a level. Weight in a distant band can pull a mark far out, and the centre too.", "The shares of the highest filled and the lowest empty state are means over any states that are degenerate with them. Those within 0.3 eV can differ, since a flatter band nearby can outweigh that state.", "The rest of the states lies in shells that aren't named, such as most elements' outer s, or in no orbital, as between the atoms. Most metals' empty p shells aren't projected on, so their neighbours' counts and shares take in part of that weight.", "These states are calculated without spin–orbit coupling, which would split Bi 6p and Rb 4p.", "The remaining notes are on the crystal's structure and ground state.", "Without spin–orbit coupling, the gap in r²SCAN+rVV10 of a compound of Pb, Bi or Po can be far wider than the real one, as it is in PbTe and Bi₂Te₃.", "With spin–orbit coupling a gap in r²SCAN+rVV10 is usually too narrow, so it needn't be nearer the real one than the gap without."], "structure": {"cell": {"a": 6.57, "b": 6.784, "c": 17.804, "beta": 108.32}, "sites": [["Rb", "4e", 0.225, 0.2505, 0.466], ["Bi", "4e", 0.2626, 0.2052, 0.2205], ["Ge", "4e", 0.2936, 0.7306, 0.8413], ["S", "4e", 0.0859, 0.7527, 0.4167], ["S", "4e", 0.0858, 0.6734, 0.7174], ["S", "4e", 0.4735, 0.5124, 0.1355], ["S", "4e", 0.5025, 0.0037, 0.1445]], "relaxed_in": "r²SCAN+rVV10", "starting_structure": "a measured one from the Crystallography Open Database"}, "values": {"filled_shells": {"Rb 4p": {"electrons_per_atom": 6.0, "centre_eV": -9.98, "lower_mark_eV": -10.1, "upper_mark_eV": -9.9}, "Bi 6s": {"electrons_per_atom": 2.0, "centre_eV": -9.53, "lower_mark_eV": -13.0, "upper_mark_eV": -2.9}, "Bi 6p": {"electrons_per_atom": 2.1, "centre_eV": null, "lower_mark_eV": null, "upper_mark_eV": -1.6}, "Ge 4s": {"electrons_per_atom": 1.2, "centre_eV": -9.77, "lower_mark_eV": -14.1, "upper_mark_eV": -6.5}, "Ge 4p": {"electrons_per_atom": 2.2, "centre_eV": null, "lower_mark_eV": null, "upper_mark_eV": -2.3}, "S 3p": {"electrons_per_atom": 4.7, "centre_eV": -1.82, "lower_mark_eV": -4.8, "upper_mark_eV": -0.4}}, "shares_within_0.3_eV_of_the_valence_band_top_percent": {"S 3p": 91, "Bi 6s": 5, "Bi 6p": 1, "the rest": 2}, "shares_within_0.3_eV_of_the_conduction_band_bottom_percent": {"Bi 6p": 47, "S 3p": 28, "Ge 4s": 10, "Ge 4p": 2, "the rest": 12}, "shares_of_the_highest_filled_state_percent": {"S 3p": 90, "Bi 6s": 6, "Bi 6p": 1, "Ge 4p": 1, "the rest": 2}, "shares_of_the_lowest_empty_state_percent": {"Bi 6p": 47, "S 3p": 27, "Ge 4s": 11, "Ge 4p": 3, "the rest": 13}}, "ground_state": {"method": "r²SCAN+rVV10", "program": "our DFT code", "energy_above_hull_meV_per_atom": 0, "magnetic_order": "none"}, "notes_on_the_results": {"notes": ["Part of Bi 6p lies far down, among the s bands, which pull its lower mark down to −11.0 eV, and can pull its centre too, which comes out at −3.64 eV, so neither is given as a value.", "Part of Ge 4p lies far down, among the s bands, which pull its lower mark down to −12.4 eV, and can pull its centre too, which comes out at −6.27 eV, so neither is given as a value.", "The highest energy at which Rb 4p holds most of the states is −9.82 eV, with no empty range between that and the next filled states."]}, "run_times": {"this_property": ["Our DFT code, r²SCAN+rVV10 single point with density of states (28 atoms, 48 k-points, 288-point k-mesh for the density of states): 96 s on 16 vCPUs (AMD EPYC)."]}}